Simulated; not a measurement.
{"series": "CH3C(C)O* + O* → CH2C(C)O* + OH*, on the clean faces of conductors", "what_changes": "the face", "about": "These values are gathered from the members' own records, and the series may have further members that aren't given here. A pair of members is compared in the methods that have both. The methods disagree on it if two put it in opposite orders, each by more than any stated margin, and it's otherwise too close to tell if one is within that margin. Signs are counted likewise. A percentage is null where the mean size is within the margin. Agreement between methods doesn't show that they're right.", "quantities": [{"quantity": "the reaction's energy, in eV", "methods_and_checks": ["Plane-wave PAW DFT. rev-vdW-DF2 made the structures and vibrations, from starts that learned potentials proposed, and r²SCAN+rVV10, optB88-vdW and RPBE are single points on those structures. optB88-vdW is close kin to rev-vdW-DF2, so their agreement shows little, and RPBE has no dispersion, so it binds large fragments too weakly. A star marks what is adsorbed. Each fragment is alone in its cell on a clean face, where a film that grows is crowded and rough. Energies are electronic, with no zero-point energy unless they say so. Against 9 binding energies of H, O and small molecules on Ru, Rh and Ir, derived from measurements, the mean absolute error was 0.33 eV (29% of the mean size) in rev-vdW-DF2, 0.49 (43%) in r²SCAN+rVV10, 0.33 (29%) in optB88-vdW and 0.29 (25%) in RPBE. In rev-vdW-DF2, all of them were too strong. RPBE's error is mostly that of NH₃ and two alkanes, which it binds too weakly or not at all. In rev-vdW-DF2, 7 differences between them of over 0.2 eV (0.61 on average) were 25% off, and 100% had the right sign. So rev-vdW-DF2 missed our pass mark (0.2 eV and 25%, with differences under 50% off and 85% right in sign). Trends between faces are barely tested. No measured case had a halogen, a precursor or a large ligand, or was on Mo or a compound."], "members": [{"member": "Mo(110)", "rev-vdW-DF2": 0.88, "r²SCAN+rVV10": 0.85, "optB88-vdW": 0.91, "RPBE": 1.06}, {"member": "Mo(321)", "rev-vdW-DF2": 0.63, "r²SCAN+rVV10": 0.63, "optB88-vdW": 0.64, "RPBE": 0.71}, {"member": "Ru(10-15)", "rev-vdW-DF2": 0.04, "r²SCAN+rVV10": 0.03, "optB88-vdW": 0.07, "RPBE": 0.03}], "agreement": {"margin": 0.05, "all methods but RPBE": {"on_each_member's_sign": {"agree": 2, "disagree": 0, "too_close_to_tell": 1}, "on_each_pair's_order": {"agree": 3, "disagree": 0}}, "all methods": {"on_each_member's_sign": {"agree": 2, "disagree": 0, "too_close_to_tell": 1}, "on_each_pair's_order": {"agree": 3, "disagree": 0}}, "r²SCAN+rVV10 against rev-vdW-DF2": {"on_each_member's_sign": {"agree": 2, "disagree": 0, "too_close_to_tell": 1}, "on_each_pair's_order": {"agree": 3, "disagree": 0}, "mean_difference": -0.0133, "mean_absolute_difference_as_percent_of_the_mean_size": 2.6, "mean_absolute_difference_in_changes_between_members_as_percent_of_their_mean_size": 3.6}, "optB88-vdW against rev-vdW-DF2": {"on_each_member's_sign": {"agree": 2, "disagree": 0, "too_close_to_tell": 1}, "on_each_pair's_order": {"agree": 3, "disagree": 0}, "mean_difference": 0.0233, "mean_absolute_difference_as_percent_of_the_mean_size": 4.5, "mean_absolute_difference_in_changes_between_members_as_percent_of_their_mean_size": 2.4}, "RPBE against rev-vdW-DF2": {"on_each_member's_sign": {"agree": 2, "disagree": 0, "too_close_to_tell": 1}, "on_each_pair's_order": {"agree": 3, "disagree": 0}, "mean_difference": 0.0833, "mean_absolute_difference_as_percent_of_the_mean_size": 17.4, "mean_absolute_difference_in_changes_between_members_as_percent_of_their_mean_size": 22.6}}}, {"quantity": "the barrier, as the rise from the reactants to the highest of them, the top and the products, in eV", "methods_and_checks": ["Plane-wave PAW DFT. rev-vdW-DF2 made the structures and vibrations, from starts that learned potentials proposed, and r²SCAN+rVV10, optB88-vdW and RPBE are single points on those structures. optB88-vdW is close kin to rev-vdW-DF2, so their agreement shows little, and RPBE has no dispersion, so it binds large fragments too weakly. A star marks what is adsorbed. Each fragment is alone in its cell on a clean face, where a film that grows is crowded and rough. Energies are electronic, with no zero-point energy unless they say so. Against 15 barriers of small molecules on Ru, Rh, Ir and NiAl, derived from measurements (three are those of functionals that match molecular beams, one of them RPBE), the mean absolute error was 0.41 eV (46% of the mean size) in rev-vdW-DF2, 0.50 (55%) in r²SCAN+rVV10, 0.35 (39%) in optB88-vdW and 0.16 (18%) in RPBE. On average rev-vdW-DF2 put the 7 from the gas 0.56 eV (77%) too low, the 5 splittings on the surface 0.29 eV (31%) too low and the 3 recombinations 0.28 eV (22%) too high. In rev-vdW-DF2, 29 differences between them of over 0.2 eV (0.87 on average) were 58% off, and 86% had the right sign. So rev-vdW-DF2 missed our pass mark (0.2 eV and 25%, with differences under 50% off and 85% right in sign). RPBE met it. Trends between faces are barely tested. No measured case had a halogen, a precursor or a large ligand, or was on Mo or a silicide."], "members": [{"member": "Mo(110)", "rev-vdW-DF2": 1.49, "r²SCAN+rVV10": 1.52, "optB88-vdW": 1.52, "RPBE": 1.64}, {"member": "Mo(321)", "rev-vdW-DF2": 1.33, "r²SCAN+rVV10": 1.4, "optB88-vdW": 1.31, "RPBE": 1.42}, {"member": "Ru(10-15)", "rev-vdW-DF2": 1.31, "r²SCAN+rVV10": 1.4, "optB88-vdW": 1.3, "RPBE": 1.31}], "agreement": {"margin": 0.05, "all methods but RPBE": {"on_each_member's_sign": {"agree": 3, "disagree": 0}, "on_each_pair's_order": {"agree": 2, "disagree": 0, "too_close_to_tell": 1}}, "all methods": {"on_each_member's_sign": {"agree": 3, "disagree": 0}, "on_each_pair's_order": {"agree": 2, "disagree": 0, "too_close_to_tell": 1}}, "r²SCAN+rVV10 against rev-vdW-DF2": {"on_each_member's_sign": {"agree": 3, "disagree": 0}, "on_each_pair's_order": {"agree": 2, "disagree": 0, "too_close_to_tell": 1}, "mean_difference": 0.0633, "mean_absolute_difference_as_percent_of_the_mean_size": 4.6, "mean_absolute_difference_in_changes_between_members_as_percent_of_their_mean_size": 33.3}, "optB88-vdW against rev-vdW-DF2": {"on_each_member's_sign": {"agree": 3, "disagree": 0}, "on_each_pair's_order": {"agree": 2, "disagree": 0, "too_close_to_tell": 1}, "mean_difference": 0.0, "mean_absolute_difference_as_percent_of_the_mean_size": 1.5, "mean_absolute_difference_in_changes_between_members_as_percent_of_their_mean_size": 27.8}, "RPBE against rev-vdW-DF2": {"on_each_member's_sign": {"agree": 3, "disagree": 0}, "on_each_pair's_order": {"agree": 2, "disagree": 0, "too_close_to_tell": 1}, "mean_difference": 0.08, "mean_absolute_difference_as_percent_of_the_mean_size": 5.8, "mean_absolute_difference_in_changes_between_members_as_percent_of_their_mean_size": 83.3}}}]}